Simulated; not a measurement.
{"formula": "BiTaO4", "space_group": "Pnna", "property": "point defect", "of": {"defect": "W on Ta's site"}, "method": {"name": "HSE06 supercell at one k-point, with the atoms held where r²SCAN left them after a search in PBEsol, and corrected for its size", "program": "VASP 6.6.1, with our DFT code for the band gap and the permittivities, and pydefect 0.10.1 for the correction", "known_error": "Twenty donors' levels were 0.13 eV from measured ones on average, but the eight deeper than 0.1 eV were 0.3 off and the worst 1.2."}, "notes": ["Charges from +1 to −3 were calculated, in a supercell of 96 atoms whose images lie 11.3 Å apart. There, at one mean-value k-point, away from Γ, VASP relaxed 21 defect structures with PBEsol, and then, with r²SCAN, the best at each charge that the defect held. A relaxation stops, often at its first step in the second functional, once it is predicted to gain under 4 meV more in the first or 8 meV in the second, and that gain is counted. One that runs out of steps may have up to 50 meV left. The size correction (after Kumagai and Oba) uses a static permittivity of 30 to 112 by axis.", "Where W has a partly filled d or f shell, its levels are less sure, since its structures and spins come from semilocal functionals, and a hybrid too can misplace such a shell.", "Only the nearest neighbours are listed, so longer bonds may be left out.", "In such a compound of Bi and Ta, HSE06's gap may be too wide as well as too narrow, and the levels' depths err with it.", "The remaining notes are on the crystal's structure and ground state.", "With spin–orbit coupling a gap in r²SCAN is usually too narrow, so it needn't be nearer the real one than the gap without."], "caution": "Some of these results are doubtful; see the notes after them.", "values": {"host_band_gap_eV": 4.45, "stable_charges": null, "transition_levels": [{"charges": "+1/0", "above_valence_band_eV": 3.44, "below_conduction_band_eV": 1.01}, {"charges": "0/-2", "above_valence_band_eV": null, "below_conduction_band_eV": null}, {"charges": "-2/-3", "above_valence_band_eV": null, "below_conduction_band_eV": null}]}, "structure": {"cell": {"a": 5.66, "b": 11.801, "c": 4.985}, "sites": [["Bi", "4c", 0.25, 0, 0.2209], ["Ta", "4d", 0.6361, 0.25, 0.25], ["O", "8e", 0.0849, 0.0977, 0.9123], ["O", "8e", 0.1435, 0.6959, 0.0058]], "relaxed_in": "r²SCAN", "starting_structure": "a measured one from the Crystallography Open Database"}, "ground_state": {"method": "r²SCAN", "program": "our DFT code", "energy_above_hull_meV_per_atom": 0, "magnetic_order": "none"}, "notes_on_the_results": {"notes": ["VASP then ran HSE06 on five of the defect's structures and on the perfect cell, with the atoms held. Those are the states that were stable in r²SCAN or might become so, with any other spin that lay lowest in PBEsol but that neither of the two could hold, and the hybrid hasn't tested any other charge. The valence-band top is the perfect cell's highest level, moved by r²SCAN's step from its k-point to the true top, and the gap of 4.5 eV is HSE06's by our DFT code. These values leave out spin–orbit coupling, which narrows the ground state's gap by 0.27 eV.", "The study in r²SCAN has these doubts. At a charge of −3, but for the move of the conduction-band bottom to HSE06's, electrons are bound hardly more deeply than in the perfect crystal, if at all, and may lie on the host. So that charge isn't counted. Whether a charge more negative than −1 is stable isn't known, since that turns on an energy that this method can't give. The hybrid ran only on its structures, so a level beside a charge of −3 isn't settled here either.", "At a charge of −1 it was run only without spin, between two states that have spin. So a lower state there may have been missed, and the level that skips it isn't settled.", "As the Fermi level rises through the gap, the defect's charge seems to go from +1 to 0, then −2, then −3. (+1/0) lies 3.44 eV above the valence-band top and 1.01 eV below the conduction-band bottom. (0/−2) isn't settled, and came out 3.86 eV above the valence-band top and 0.59 eV below the conduction-band bottom. It takes more than one electron at once, but there the charge −1 lies 0.09 eV higher, so near that a negative U isn't shown. (−2/−3) isn't settled, and came out 3.88 eV above the valence-band top and 0.57 eV below the conduction-band bottom.", "Counting from the valence-band top, the study from r²SCAN's energies, in the same gap, has (+1/0) at 3.58 eV; (0/−1) at 3.79 eV; (−1/−3) at 3.83 eV. Not all of that study's levels are settled.", "At a charge of +1, it has 6 O at 1.82 to 2.04 Å, where Ta had 6 O at 1.89 to 2.10 Å. At a charge of 0, with one unpaired electron and 80% of the atoms' spin on one W, it has 6 O at 1.81 to 2.05 Å, where Ta had 6 O at 1.89 to 2.10 Å. At a charge of −2, with one unpaired electron and 76% of the atoms' spin on one W, it has 6 O at 1.82 to 2.07 Å, where Ta had 6 O at 1.89 to 2.10 Å. At a charge of −3, it has 6 O at 1.80 to 2.04 Å, where Ta had 6 O at 1.89 to 2.10 Å.", "The remaining notes are on the crystal's structure and ground state.", "Without spin–orbit coupling, a wide gap in r²SCAN of an oxide of Bi is typically within about 10% of the measured edge of absorption."]}, "run_times": {"this_property": ["Our DFT code, r²SCAN single point (24 atoms, 24 k-points): 12 s on 4 vCPUs (AMD EPYC).", "Our DFT code, HSE06 single point with band energies (24 atoms, 18 k-points, bands at 3 k-points): 68 s on 16 vCPUs (AMD EPYC).", "Our DFT code, r²SCAN single point with band energies (24 atoms, 64 k-points, bands at 4 k-points): 22 s on 4 vCPUs (AMD EPYC).", "Our DFT code, r²SCAN DFPT Γ-point phonons, permittivity and Born charges with their ground state (24 atoms, 24 k-points, further k-points of its own for the field's response): 68 s on 16 vCPUs (AMD EPYC).", "Our DFT code, r²SCAN DFPT Γ-point phonons with their ground state (24 atoms, 120 k-points): 2.3 min on 16 vCPUs (AMD EPYC).", "pydefect, finite-size charge corrections, 27 runs: 2 to 3 s each on 4 vCPUs, summing to 70 s.", "Its runs, timed or not, include those on the perfect crystal, and the semilocal search for the defect's structures."]}}